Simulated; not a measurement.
{"formula": "C14H19BF2O3", "space_group": "P-1", "property": "electric field gradients and quadrupole couplings", "method": {"name": "r²SCAN+rVV10", "program": "dft", "known_error": "In our tests on 74 crystals, 83 quadrupole couplings of various elements lay typically 10% from the measured ones, and within 25% four times in five, though small ones can be far off."}, "notes": ["The gradients are for atoms at rest. Vzz is the tensor's principal value of largest size. A coupling is the size of eQVzz/h, for the isotope's tabulated quadrupole moment Q (Stone, IAEA, INDC(NDS)-0833, 2021). A site's number counts its element's sites in the structure's order.", "Our tests had no ²H. Where water or a CH₃, NH₃ or NH₄ group turns, a measured coupling is an average, and can be far smaller.", "The remaining notes are on the crystal's structure and ground state.", "In a crystal of molecules, the gap in r²SCAN+rVV10 was typically 35 to 45% narrower than by G₀W₀ in our tests."], "caution": "Some of these results are doubtful; see the notes after them.", "structure": {"cell": {"a": 7.007, "b": 7.671, "c": 11.767, "alpha": 90.1, "beta": 84.04, "gamma": 84.01}, "sites": [["C", "2i", 0.0233, 0.3632, 0.2203], ["C", "2i", 0.0264, 0.7575, 0.5797], ["C", "2i", 0.0439, 0.5948, 0.6555], ["C", "2i", 0.0565, 0.7575, 0.8425], ["C", "2i", 0.1504, 0.4671, 0.1576], ["C", "2i", 0.1876, 0.9692, 0.699], ["C", "2i", 0.1895, 0.875, 0.5843], ["C", "2i", 0.23, 0.8449, 0.798], ["C", "2i", 0.2491, 0.4991, 0.6386], ["C", "2i", 0.3198, 0.7209, 0.1387], ["C", "2i", 0.3815, 0.8494, 0.2201], ["C", "2i", 0.3842, 0.7653, 0.5567], ["C", "2i", 0.4046, 0.7082, 0.7643], ["C", "2i", 0.4062, 0.6223, 0.6463], ["H", "2i", 0.0544, 0.4943, 0.3723], ["H", "2i", 0.0275, 0.7137, 0.4908], ["H", "2i", 0.1141, 0.1677, 0.3968], ["H", "2i", 0.0515, 0.0512, 0.7213], ["H", "2i", 0.173, 0.9754, 0.5191], ["H", "2i", 0.2575, 0.9281, 0.265], ["H", "2i", 0.2611, 0.3944, 0.7011], ["H", "2i", 0.2308, 0.7838, 0.0766], ["H", "2i", 0.2709, 0.4374, 0.5534], ["H", "2i", 0.2629, 0.9233, 0.8697], ["H", "2i", 0.2997, 0.0586, 0.6908], ["H", "2i", 0.4124, 0.6087, 0.8308], ["H", "2i", 0.3923, 0.7058, 0.4715], ["H", "2i", 0.4657, 0.7817, 0.2827], ["H", "2i", 0.4703, 0.9365, 0.1709], ["H", "2i", 0.4423, 0.6413, 0.0936], ["H", "2i", 0.4531, 0.455, 0.372], ["H", "2i", 0.4654, 0.2239, 0.2357], ["H", "2i", 0.5018, 0.8495, 0.5558], ["B", "2i", 0.1898, 0.2622, 0.0005], ["O", "2i", -0.0073, 0.7977, 0.9487], ["O", "2i", 0.2019, 0.6047, 0.2073], ["O", "2i", 0.2131, 0.4375, 0.0516], ["F", "2i", 0.1826, 0.283, 0.885], ["F", "2i", 0.3432, 0.145, 0.0246]], "relaxed_in": "r²SCAN+rVV10", "starting_structure": "a measured one from the Crystallography Open Database"}, "values": {"sites": {"C1": {"Vzz_1e21_V_per_m2": 0.65, "asymmetry": 0.23}, "C2": {"Vzz_1e21_V_per_m2": 0.37, "asymmetry": 0.98}, "C3": {"Vzz_1e21_V_per_m2": 0.96, "asymmetry": 0.8}, "C4": {"Vzz_1e21_V_per_m2": -4.18, "asymmetry": 0.82}, "C5": {"Vzz_1e21_V_per_m2": -3.23, "asymmetry": 0.58}, "C6": {"Vzz_1e21_V_per_m2": 0.82, "asymmetry": 0.62}, "C7": {"Vzz_1e21_V_per_m2": -0.35, "asymmetry": 0.53}, "C8": {"Vzz_1e21_V_per_m2": -1.01, "asymmetry": 0.56}, "C9": {"Vzz_1e21_V_per_m2": -0.66, "asymmetry": 0.5}, "C10": {"Vzz_1e21_V_per_m2": 5.71, "asymmetry": 0.11}, "C11": {"Vzz_1e21_V_per_m2": 0.78, "asymmetry": 0.58}, "C12": {"Vzz_1e21_V_per_m2": 0.28, "asymmetry": 0.86}, "C13": {"Vzz_1e21_V_per_m2": 0.75, "asymmetry": 0.67}, "C14": {"Vzz_1e21_V_per_m2": -0.27, "asymmetry": 0.81}, "H1": {"Vzz_1e21_V_per_m2": 2.71, "asymmetry": 0.03, "isotope": "2H", "quadrupole_coupling_size_MHz": 0.188, "highest_NQR_line_MHz": 0.142}, "H2": {"Vzz_1e21_V_per_m2": 2.71, "asymmetry": 0.02, "isotope": "2H", "quadrupole_coupling_size_MHz": 0.187, "highest_NQR_line_MHz": 0.142}, "H3": {"Vzz_1e21_V_per_m2": 2.74, "asymmetry": 0.02, "isotope": "2H", "quadrupole_coupling_size_MHz": 0.189, "highest_NQR_line_MHz": 0.143}, "H4": {"Vzz_1e21_V_per_m2": 2.76, "asymmetry": 0.03, "isotope": "2H", "quadrupole_coupling_size_MHz": 0.19, "highest_NQR_line_MHz": 0.144}, "H5": {"Vzz_1e21_V_per_m2": 2.74, "asymmetry": 0.01, "isotope": "2H", "quadrupole_coupling_size_MHz": 0.189, "highest_NQR_line_MHz": 0.142}, "H6": {"Vzz_1e21_V_per_m2": 2.83, "asymmetry": 0.04, "isotope": "2H", "quadrupole_coupling_size_MHz": 0.196, "highest_NQR_line_MHz": 0.149}, "H7": {"Vzz_1e21_V_per_m2": 2.71, "asymmetry": 0.02, "isotope": "2H", "quadrupole_coupling_size_MHz": 0.187, "highest_NQR_line_MHz": 0.142}, "H8": {"Vzz_1e21_V_per_m2": 2.63, "asymmetry": 0.07, "isotope": "2H", "quadrupole_coupling_size_MHz": 0.182, "highest_NQR_line_MHz": 0.14}, "H9": {"Vzz_1e21_V_per_m2": 2.71, "asymmetry": 0.02, "isotope": "2H", "quadrupole_coupling_size_MHz": 0.187, "highest_NQR_line_MHz": 0.142}, "H10": {"Vzz_1e21_V_per_m2": 2.64, "asymmetry": 0.04, "isotope": "2H", "quadrupole_coupling_size_MHz": 0.182, "highest_NQR_line_MHz": 0.138}, "H11": {"Vzz_1e21_V_per_m2": 2.76, "asymmetry": 0.02, "isotope": "2H", "quadrupole_coupling_size_MHz": 0.191, "highest_NQR_line_MHz": 0.144}, "H12": {"Vzz_1e21_V_per_m2": 2.73, "asymmetry": 0.03, "isotope": "2H", "quadrupole_coupling_size_MHz": 0.188, "highest_NQR_line_MHz": 0.143}, "H13": {"Vzz_1e21_V_per_m2": 2.75, "asymmetry": 0.01, "isotope": "2H", "quadrupole_coupling_size_MHz": 0.19, "highest_NQR_line_MHz": 0.143}, "H14": {"Vzz_1e21_V_per_m2": 2.83, "asymmetry": 0.03, "isotope": "2H", "quadrupole_coupling_size_MHz": 0.196, "highest_NQR_line_MHz": 0.148}, "H15": {"Vzz_1e21_V_per_m2": 2.82, "asymmetry": 0.03, "isotope": "2H", "quadrupole_coupling_size_MHz": 0.195, "highest_NQR_line_MHz": 0.148}, "H16": {"Vzz_1e21_V_per_m2": 2.72, "asymmetry": 0.09, "isotope": "2H", "quadrupole_coupling_size_MHz": 0.188, "highest_NQR_line_MHz": 0.145}, "H17": {"Vzz_1e21_V_per_m2": 2.69, "asymmetry": 0.01, "isotope": "2H", "quadrupole_coupling_size_MHz": 0.186, "highest_NQR_line_MHz": 0.14}, "H18": {"Vzz_1e21_V_per_m2": 2.7, "asymmetry": 0.03, "isotope": "2H", "quadrupole_coupling_size_MHz": 0.187, "highest_NQR_line_MHz": 0.141}, "H19": {"Vzz_1e21_V_per_m2": 2.71, "asymmetry": 0.01, "isotope": "2H", "quadrupole_coupling_size_MHz": 0.187, "highest_NQR_line_MHz": 0.141}, "B": {"Vzz_1e21_V_per_m2": 0.53, "asymmetry": 0.12, "Vzz_axis": "at 80° to its shortest bond (to F)", "isotope": "11B", "quadrupole_coupling_size_MHz": 0.519, "highest_NQR_line_MHz": 0.26}, "O1": {"Vzz_1e21_V_per_m2": 12.8, "asymmetry": 0.26, "isotope": "17O", "quadrupole_coupling_size_MHz": 7.9, "highest_NQR_line_MHz": 2.34}, "O2": {"Vzz_1e21_V_per_m2": 15.3, "asymmetry": 0.31, "isotope": "17O", "quadrupole_coupling_size_MHz": 9.47, "highest_NQR_line_MHz": 2.79}, "O3": {"Vzz_1e21_V_per_m2": 12.7, "asymmetry": 0.23, "isotope": "17O", "quadrupole_coupling_size_MHz": 7.86, "highest_NQR_line_MHz": 2.34}, "F1": {"Vzz_1e21_V_per_m2": 14.6, "asymmetry": 0.06}, "F2": {"Vzz_1e21_V_per_m2": 14.1, "asymmetry": 0.03}}}, "ground_state": {"method": "r²SCAN+rVV10", "program": "dft", "energy_above_hull_meV_per_atom": 107, "magnetic_order": "none"}, "notes_on_the_results": {"notes": ["By Löwdin's projections, B's p orbital along the axis of Vzz holds 0.55 electrons, and the two across it 0.53 each on average. These counts move charge from anions to cations, so they compare only between sites with like neighbours, and to about 0.03 electron. In our tests an imbalance of under 0.2 electron followed the gradient poorly.", "Where the asymmetry is near 1, Vzz's sign and axis say little.", "The remaining notes are on the crystal's structure and ground state.", "Its volume ends 8% smaller than in the measured structure from which it began. The calculation leaves out thermal and zero-point expansion."]}, "run_times": {"this_property": ["r²SCAN+rVV10 single point with electric field gradients (78 atoms, 72 k-points): 42 s on 16 vCPUs (Intel Xeon).", "r²SCAN+rVV10 single point (78 atoms, 72 k-points): 61 s on 16 vCPUs (AMD EPYC).", "Together these used 27 vCPU-minutes."]}}